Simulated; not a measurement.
{"formula": "C20H22MnN12O4", "space_group": "P-1", "property": "band gap", "method": {"name": "HSE06, without phonons or spin–orbit coupling", "program": "dft", "known_error": "In our tests on eight chalcogenides of divalent manganese, HSE06 missed the measured gap by 0.3 eV on average, and was about 1 eV too narrow in the one oxide."}, "notes": ["The least direct gap is taken within one spin.", "Excitations within a partly filled d shell can absorb light far below this gap.", "Coordinates of k are in the reciprocal axes of the conventional cell.", "The remaining notes are on the crystal's structure and ground state.", "r²SCAN+rVV10 can choose the wrong magnetic order, or give one to a crystal that really has none."], "caution": "The crystal's structure or ground state is in some doubt; see the notes after the results.", "structure": {"cell": {"a": 8.28, "b": 7.986, "c": 8.574, "alpha": 83.49, "beta": 76.9, "gamma": 92.65}, "sites": [["Mn", "1a", 0, 0, 0], ["C", "2i", 0.0056, 0.51, 0.7715], ["C", "2i", 0.0635, 0.3826, 0.8579], ["C", "2i", 0.1989, 0.6806, 0.1084], ["C", "2i", 0.1998, 0.3449, 0.4367], ["C", "2i", 0.2692, 0.4428, 0.2898], ["C", "2i", 0.3014, 0.2603, 0.5215], ["C", "2i", 0.441, 0.4555, 0.2285], ["C", "2i", 0.4236, 0.8216, 0.4472], ["C", "2i", 0.473, 0.2696, 0.461], ["C", "2i", 0.4585, 0.6319, 0.6868], ["O", "2i", 0.037, 0.9591, 0.7496], ["O", "2i", 0.2607, 0.0921, 0.9706], ["N", "2i", 0.0644, 0.7368, 0.0688], ["N", "2i", 0.1626, 0.5309, 0.2067], ["N", "2i", 0.2171, 0.9295, 0.3773], ["N", "2i", 0.2604, 0.8377, 0.4994], ["N", "2i", 0.3472, 0.9678, 0.2573], ["N", "2i", 0.4794, 0.9015, 0.2966], ["H", "2i", 0.0414, -0.0013, 0.3148], ["H", "2i", 0.0656, 0.6249, 0.6998], ["H", "2i", 0.0668, 0.3355, 0.4866], ["H", "2i", 0.1218, 0.9039, 0.6776], ["H", "2i", 0.1875, 0.3667, 0.8737], ["H", "2i", 0.2455, 0.1846, 0.6354], ["H", "2i", 0.321, 0.7455, 0.0752], ["H", "2i", 0.3063, 0.0601, 0.0656], ["H", "2i", 0.3499, 0.0885, 0.8722], ["H", "2i", 0.3256, 0.6243, 0.7361], ["H", "2i", 0.4965, 0.5342, 0.1158]], "relaxed_in": "r²SCAN+rVV10", "starting_structure": "a measured one from the Crystallography Open Database"}, "values": {"band_gap_eV": 3.7, "gap_type": "indirect, but nearly direct", "valence_top_at": "zone-boundary point k = (0, 0.5, 0.5)", "conduction_bottom_at": "zone-boundary point k = (0.5, 0, 0.5)", "least_direct_gap_eV": 3.71, "least_direct_gap_at": "zone-boundary point k = (0.5, 0, 0.5)"}, "ground_state": {"method": "r²SCAN+rVV10", "program": "dft", "energy_above_hull_meV_per_atom": 212, "band_gap_eV": 2.01, "magnetic_order": "ferromagnetic", "kind_of_order_is_decided_in_this_method": false}, "notes_on_the_results": {"notes": ["Both edges belong to the majority spin.", "The remaining notes are on the crystal's structure and ground state.", "Its volume ends 8% smaller than in the measured structure from which it began. The calculation leaves out thermal and zero-point expansion.", "The magnetic order is undecided, since the lowest states are too close to rank with confidence. The spins lie 8.0 Å or more apart and hardly couple, so they would be paramagnetic at all but the lowest temperatures."]}, "run_times": {"this_property": ["HSE06 single point with band energies (59 atoms, 18 k-points, bands at 6 k-points, spin-polarised): 94 s on 32 vCPUs (Intel Xeon)."]}}